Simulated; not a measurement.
{"step": "CH3CH2CH2C* → CH3CH2CHC* + H*", "face": "Ir(100)", "about": "Part of a network of reactions for the thermal atomic layer deposition of Ir on itself. The slab was cut from the crystal at rev-vdW-DF2's lattice (a = 3.859 Å), and is 7.7 Å thick, with its lowest 60% of atoms held. In rev-vdW-DF2 its surface energy is 22% above that of the lowest face that was tried, (111). In rev-vdW-DF2's tests of this slab with Cl, CO and an adatom, a finer k-mesh than the energies' moved an energy of adsorption by up to 0.009 eV (0.5%), a wider cell (where the site was the same) by 0.02 eV (0.9%), and more held layers by 0.06 eV (3.3%), where the percentages are of those energies' mean size. This face is as it was cut. A real clean Ir(100) takes on a denser, nearly hexagonal top layer, which many adsorbates undo, and which wasn't calculated.", "method": "Plane-wave PAW DFT in our DFT code. rev-vdW-DF2 made the structures and vibrations, from starts that learned potentials proposed, and r²SCAN+rVV10, optB88-vdW and RPBE are single points on those structures. optB88-vdW is close kin to rev-vdW-DF2, so their agreement shows little, and RPBE has no dispersion, so it binds large fragments too weakly. A star marks what is adsorbed. Each fragment is alone in its cell on a clean face, where a film that grows is crowded and rough. Energies are electronic, with no zero-point energy unless they say so. The slab is Ir80, with its lowest 48 atoms held, in a cell of 1.19 nm² by 25 Å, with a dipole correction. Its k-mesh is 2×2 shifted for structures and 3×3 shifted for energies, which are extrapolated from a Gaussian smearing of 0.2 eV. Each energy had a search for lower electronic states. rev-vdW-DF2's also tested for a magnet, and the other methods have spin only where it found one. Wavenumbers are with the slab held still, so by the reduced mass the stretch of a bond to one of its atoms is too low, by up to about half where that atom is much the lighter. Reactants and products are each at their lowest found, and apart, from runs that aren't among those timed here. Atoms count as bonded within 1.22 times the sum of their covalent radii plus 0.1 Å, and hollows of different stacking aren't told apart.", "search": "The learned potential PET-MAD began 18 scans and 40 guesses with the bonds half made, and refined the lowest, which it also tried at 24 other places. Another learned potential climbed from 32 copies of the lowest tops. DFT tried 3 of the lowest paths, and a lower one may exist. Moves between sites and conformers are taken to be faster than the step. One calculator jumped between all these structures, which is the likely cause of any warning on its trajectory's energy.", "known_errors": ["Against 15 barriers of small molecules on Ru, Rh, Ir and NiAl, derived from measurements (three are those of functionals that match molecular beams, one of them RPBE), the mean absolute error was 0.41 eV (46% of the mean size) in rev-vdW-DF2, 0.50 (55%) in r²SCAN+rVV10, 0.35 (39%) in optB88-vdW and 0.16 (18%) in RPBE. On average rev-vdW-DF2 put the 7 from the gas 0.56 eV (77%) too low, the 5 splittings on the surface 0.29 eV (31%) too low and the 3 recombinations 0.28 eV (22%) too high. In rev-vdW-DF2, 29 differences between them of over 0.2 eV (0.87 on average) were 58% off, and 86% had the right sign. So rev-vdW-DF2 missed our pass mark (0.2 eV and 25%, with differences under 50% off and 85% right in sign). RPBE met it. Trends between faces are barely tested. No measured case had a halogen, a precursor or a large ligand, or was on Mo or a silicide.", "A random 162 steps were searched again on PET-MAD alone, about three times as hard and from another seed. In rev-vdW-DF2 its top was over 0.1 eV lower (about 14% of a typical barrier) in 24, and that much higher in 11. Only 10 of the lower ones were converged saddles that lead to the products, and those were at most 0.5 eV lower.", "As a test of the program alone, VASP made r²SCAN+rVV10 single points on the same structures for 1099 steps of smaller fragments without spin. Its barriers differed from our DFT code's by a mean 0.004 eV (0.6% of their mean size), and by at most 0.03."], "outcome": "The top is a saddle that was converged on DFT's forces, with a negative curvature along its mode. DFT relaxations from its two sides gave the structures before and after it. Those could stop at 0.05 eV/Å, so either may be a shelf and no true minimum.", "top_above_the_reactants_eV": {"rev-vdW-DF2": 0.64, "r²SCAN+rVV10": 0.62, "optB88-vdW": 0.71, "RPBE": 0.69, "range": "0.09 eV, 14% of their mean size (0.09 eV without RPBE)"}, "reaction_energy_eV": {"rev-vdW-DF2": -0.1, "r²SCAN+rVV10": -0.18, "optB88-vdW": -0.03, "RPBE": 0.04, "range": "0.22 eV, of values near zero (0.15 eV without RPBE)", "signs": "differ, but only by RPBE's"}, "rates": {"about": "By transition-state theory, at kT/h over the highest in free energy of the top and the two sides, with no tunnelling, diffusion or count of equivalent paths. Where two fragments meet, a constant is per site, and is to be multiplied by both coverages. The adsorbate's atoms vibrate harmonically on a rigid slab, with imaginary modes and those under 50 cm⁻¹ raised to that, which understates the entropy of what is loosely bound.", "°C": [200, 300, 400], "forward": {"rev-vdW-DF2_zero_point_change_to_the_top_eV": -0.13, "rev-vdW-DF2_prefactor_over_the_top_at_300_°C_per_s": "7.8e+12", "log10_rate_constant_per_s": {"rev-vdW-DF2": [7.4, 8.4, 9.2], "r²SCAN+rVV10": [7.6, 8.6, 9.3], "optB88-vdW": [6.7, 7.9, 8.7], "RPBE": [6.9, 8.0, 8.8], "range": [0.9, 0.7, 0.6], "range_without_RPBE": [0.9, 0.7, 0.6]}}, "backward": {"rev-vdW-DF2_zero_point_change_to_the_top_eV": 0.01, "rev-vdW-DF2_prefactor_over_the_top_at_300_°C_per_s": "1.3e+13", "log10_rate_constant_per_s": {"rev-vdW-DF2": [5.2, 6.6, 7.6], "r²SCAN+rVV10": [4.4, 5.9, 7.0], "optB88-vdW": [5.2, 6.6, 7.6], "RPBE": [6.1, 7.3, 8.2], "range": [1.7, 1.4, 1.2], "range_without_RPBE": [0.8, 0.7, 0.6]}}}, "in_rev-vdW-DF2": {"apart": {"CH3CH2CH2C*": "C to 4 Ir", "CH3CH2CHC*": "C to 4 Ir; C to 1 Ir", "H*": "H to 2 Ir"}, "along_the_path": {"before": {"eV_against_the_top_on_the_structures_mesh": -0.6, "parting_C2–H3_Å": 1.11, "bonded": "C to 4 Ir"}, "top": {"eV_against_the_top_on_the_structures_mesh": 0.0, "parting_C2–H3_Å": 1.51, "bonded": "C to 4 Ir; C to 1 Ir; H to 1 Ir"}, "after": {"eV_against_the_top_on_the_structures_mesh": -0.65, "parting_C2–H3_Å": 2.6, "bonded": "C to 4 Ir; C to 1 Ir; H to 2 Ir"}}, "at_the_top": {"bonds_to_the_slab_Å": {"C1–Ir(s)": [2.14, 2.16, 2.17, 2.18], "C2–Ir(s)": [2.36], "H3–Ir(s)": [1.68]}, "own_bonds_Å": {"C1–C2": 1.46, "C2–C5": 1.52, "C5–C8": 1.52}, "bader_charge_e": -0.27, "bader_charges_e": {"C1": -0.45, "C2": -0.02, "C5": 0.05, "C8": 0.03}, "work_function_eV": {"clean": 5.81, "with_it": 5.01}, "d_band_centre_of_the_bonded_atoms_when_clean_eV": -2.02, "largest_move_of_a_slab_atom_Å": 0.21, "wavenumbers_cm-1": "705i 43 64 123 195 223 257 337 355 458 527 556 765 862 994 1035 1072 1083 1158 1225 1260 1323 1364 1397 1444 1446 1887 2895 2928 2933 2979 2994 3022", "structure_Å": "C1 0.00 0.00 1.05; C2 -0.59 -0.57 2.25; H3 -1.70 -1.51 1.84; H4 -1.31 0.07 2.77; C5 0.21 -1.47 3.18; H6 0.74 -0.78 3.87; H7 0.99 -1.98 2.59; C8 -0.63 -2.47 3.96; H9 -0.01 -3.02 4.68; H10 -1.43 -1.97 4.52; H11 -1.09 -3.20 3.28; Ir(s) -1.38 -1.40 0.20; Ir(s) -1.33 1.37 0.02; Ir(s) 1.39 -1.34 0.02; Ir(s) 1.37 1.36 0.06"}}, "run_times": ["a search for a fragment's poses with the learned potential PET-MAD (91 atoms): 809 s on 16 vCPUs (Intel Xeon).", "a search for a step's saddles with the learned potential PET-MAD (91 atoms): 1,354 s on 16 vCPUs (AMD EPYC).", "rev-vdW-DF2 search for a saddle and its ends in our DFT code, with the learned potential PET-MAD choosing the steps (91 atoms): 2,852 s on 16 vCPUs (AMD EPYC).", "rev-vdW-DF2 relaxation of a slab in our DFT code (80 atoms): 58 s on 16 vCPUs (Intel Xeon).", "rev-vdW-DF2 single point on a slab in our DFT code, with a search for lower electronic states, 3 runs (80 to 91 atoms): 29 to 1,632 s each on 16 vCPUs (AMD EPYC, Intel Xeon).", "r²SCAN+rVV10 single point on a slab in our DFT code, with a search for lower electronic states, 2 runs (80 to 91 atoms): 193 to 324 s each on 16 vCPUs (AMD EPYC, Intel Xeon).", "optB88-vdW single point on a slab in our DFT code, with a search for lower electronic states, 2 runs (80 to 91 atoms): 49 to 119 s each on 16 vCPUs (AMD EPYC).", "RPBE single point on a slab in our DFT code, with a search for lower electronic states, 2 runs (80 to 91 atoms): 56 to 82 s each on 16 vCPUs (AMD EPYC, Intel Xeon).", "searches for saddles and their ends with a learned potential, and not DFT (91 atoms): 29 s on one shared H100.", "rev-vdW-DF2 force constants of an adsorbate by finite differences in our DFT code, 2 runs (91 atoms): 1,537 to 2,575 s each on 16 vCPUs (Intel Xeon)."]}